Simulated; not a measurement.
{"formula": "FeCrO2F2", "space_group": "Pmm2", "property": "band gap and magnetic moments under pressure", "method": {"name": "r²SCAN+U+rVV10 (U = 2.5 eV on Fe and 1 eV on Cr), from cells of slightly less and more volume with the shape and atoms relaxed, at 0 K", "program": "dft", "known_error": "In our tests of r²SCAN on nine mostly stiff crystals without moments, the gap's dE/d ln V was on average 1.0 eV from the measured one and its dE/dP 7 meV per GPa, though a soft crystal's error per GPa can be many times that, and those tests say nothing of a magnet's slopes."}, "notes": ["Its molecules, chains or layers are only weakly bound to one another, so the modulus, and any slope per GPa, is rough.", "The remaining notes are on the crystal's structure and ground state.", "In our tests on oxides, the gap in r²SCAN with a U missed measured ones by 0.5 eV on average, and was about as often too wide as too narrow.", "r²SCAN+U+rVV10 can choose the wrong magnetic order, or give one to a crystal that really has none."], "caution": "Some of these results are doubtful; see the notes after them.", "structure": {"cell": {"a": 3.029, "b": 3.865, "c": 5.572}, "sites": [["Fe", "1a", 0, 0, 0], ["Cr", "1d", 0.5, 0.5, 0.3198], ["O", "1b", 0, 0.5, 0.0843], ["O", "1c", 0.5, 0, 0.2503], ["F", "1b", 0, 0.5, 0.5402], ["F", "1c", 0.5, 0, 0.7777]], "relaxed_in": "r²SCAN+U+rVV10 (U = 2.5 eV on Fe and 1 eV on Cr)", "starting_structure": "a calculated one from the Open Quantum Materials Database"}, "values": {"gap_slope_with_pressure_meV_per_GPa": -2.1, "gap_slope_with_log_volume_eV": 0.12, "least_direct_gap_slope_with_log_volume_eV": 0.12, "log_moment_slope_with_log_volume": 0.04, "hydrostatic_bulk_modulus_GPa": 57.7}, "ground_state": {"method": "r²SCAN+U+rVV10", "program": "dft", "energy_above_hull_meV_per_atom": 64, "band_gap_eV": 2.0, "magnetic_order": "antiferromagnetic"}, "notes_on_the_results": {"notes": ["With 2% less and more volume (steps of 0.02 in ln V), and the shape and atoms relaxed, in the same magnetic order, the pressure changes by +1.32 and −0.99 GPa, which is a bulk modulus of 57.7 GPa. Each 1% of volume changes a by 0.05%, b by 0.11% and c by 0.83%.", "The r²SCAN+U+rVV10 gap changes by −1 meV when squeezed and by +4 meV when stretched, so dE/d ln V is 0.12 eV and dE/dP is −2.1 meV per GPa. The two sides differ, so that slope is rough.", "The gap stays direct, so the least direct gap has nearly the same slope.", "The integral of the spin density's size, which is 1.29 μB per atom, changes by −0.08% when squeezed and by +0.07% when stretched, so d ln m/d ln V is 0.04.", "A slope of under 1 eV in the volume is within the method's error, so even its sign is unsure."]}, "run_times": {"this_property": ["r²SCAN+U+rVV10 relaxation in a fixed cell, 7 runs (12 atoms, 300 k-points, spin-polarised): from 14 s (1 step) to 35 s (5 steps) on 16 vCPUs (AMD EPYC), summing to 3.0 min.", "r²SCAN+U+rVV10 single point with band energies, 3 runs (12 atoms, 300 k-points, bands at 70 k-points, spin-polarised): 10 to 17 s each on 16 vCPUs (AMD EPYC), summing to 42 s.", "Together these used 58 vCPU-minutes."]}}